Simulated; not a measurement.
{"formula": "Bi2ZnB2O7", "space_group": "Pba2", "property": "a calculation that gave no result", "of": "the electronic and static permittivities, Born charges and optical vibrations at Γ", "method": {"name": "the dielectric response, starting from the crystal as relaxed in r²SCAN0", "program": "our DFT code", "in_general": "Perturbation theory gives the electronic permittivity and Born charges, without dispersion corrections. Where it can't take the ground state's functional, the crystal is relaxed in another. Harmonic vibrations give the ions' part. Against measurements, r²SCAN's electronic permittivity was typically 5% off (HSE06's 2%), at worst 31% high or 66% low, and the top frequency 3%. Across 120 crystals, r²SCAN's static permittivity was typically 4% off below 20, and 21% above. Our DFT code gives the electrons' response and force constants. A repeat uses VASP. Our own scripts take slopes where VASP gives only forces or Berry phases, impose symmetry and sum rules, find the modes, and apply Gonze and Lee's formulas."}, "notes": ["Its times may leave out other runs that it had begun."], "structure": {"cell": {"a": 10.778, "b": 10.99, "c": 4.868}, "sites": [["Bi", "4c", 0.0164, 0.1885, 0.0019], ["Bi", "4c", 0.181, 0.5348, 0], ["Zn", "4c", 0.241, 0.2607, 0.5097], ["B", "4c", 0.0155, 0.6268, 0.4569], ["B", "4c", 0.1159, 0.9815, 0.4949], ["O", "2a", 0, 0, 0.6185], ["O", "2b", 0, 0.5, 0.3705], ["O", "4c", 0.0224, 0.6429, 0.7529], ["O", "4c", 0.0853, 0.2985, 0.3312], ["O", "4c", 0.1313, 0.6707, 0.3147], ["O", "4c", 0.1356, 0.0275, 0.2424], ["O", "4c", 0.198, 0.9163, 0.6401], ["O", "4c", 0.1994, 0.1753, 0.8436]], "relaxed_in": "r²SCAN0", "starting_structure": "a measured one from the Crystallography Open Database"}, "notes_on_the_results": {"notes": ["It was stopped before it finished."]}, "run_times": {"this_calculation": ["Our DFT code, r²SCAN0 DFPT Γ-point phonons with their ground state, unfinished (48 atoms, 8 k-points): 5.0 h on 16 vCPUs (Intel Xeon)."]}}